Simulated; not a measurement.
{"formula": "MnPS4", "space_group": "C2/m", "property": "magnetic ground state among collinear orders", "method": {"name": "r²SCAN+rVV10", "program": "dft", "known_error": "On metals of V to Ni other than oxides and halides in our tests, it told rightly whether a magnet has a net moment or is an antiferromagnet in 82 of 96, made strong magnets' net moments 14% too large on average, and gave moments to 13 of 22 that have no magnetic order. Its competing phases and elements may have used one too. Put on one zero, their energies agreed within 0.13 meV per atom in nine of ten, but about one magnetic run in fifty ended in another state."}, "notes": ["The moments are spins alone, and a site's is that within a sphere whose radius is about 0.4 of its atom's shortest bond.", "A label such as S1 counts that element's sites, in the structure's order.", "Without a U, r²SCAN+rVV10 can turn an insulating sulfide or selenide with moments into a metal, as r²SCAN did GaV₄S₈ in our tests, though most such metals had no gap in HSE06 either.", "r²SCAN+rVV10 can give a metal moments that are too large, or that the real one lacks, and can choose the wrong order."], "caution": "Some of these results are doubtful; see the notes after them.", "values": {"magnetic_order": "antiferromagnetic", "kind_of_order_is_decided_in_this_method": true, "net_moment_μB_per_formula_unit": 0.0, "site_moments_μB": {"Mn": [2.41, -2.41], "P": [0.06, -0.06], "S1": [0.07, -0.07], "S2": [0.07, -0.07]}, "list_of_orders": [{"order": "the ground state's order (spins opposed in none of the Mn–Mn pairs at 3.29 Å, none at 5.77 Å and all at 6.52 Å)", "energy_meV_per_magnetic_atom": -4.4}, {"order": "parallel spins", "energy_meV_per_magnetic_atom": 0}, {"order": "spins opposed in none of the Mn–Mn pairs at 3.29 Å, half at 5.77 Å and all at 6.52 Å", "energy_meV_per_magnetic_atom": 46}, {"order": "spins opposed in half of the Mn–Mn pairs at 3.29 Å, half at 5.77 Å and 3/4 at 6.52 Å", "energy_meV_per_magnetic_atom": 46}, {"order": "spins opposed in all of the Mn–Mn pairs at 3.29 Å, none at 5.77 Å and half at 6.52 Å", "energy_meV_per_magnetic_atom": 71}]}, "structure": {"cell": {"a": 12.614, "b": 3.287, "c": 5.768, "beta": 116.07}, "sites": [["Mn", "2a", 0, 0, 0], ["P", "2d", 0, 0.5, 0.5], ["S", "4i", 0.1142, 0, 0.7813], ["S", "4i", 0.3881, 0, 0.7165]], "relaxed_in": "r²SCAN+rVV10", "starting_structure": "a calculated one from the Alexandria database"}, "ground_state": {"method": "r²SCAN+rVV10", "program": "dft", "energy_above_hull_meV_per_atom": 85}, "notes_on_the_results": {"notes": ["By their coarse meshes of k-points, the list's energies can be several meV off.", "Another structure of this formula, one built by analogy in space group C2/m too but 16% larger in volume, lies 67 meV per atom below the crystal.", "Spins are parallel out to 5.77 Å, and opposed in all of the Mn–Mn pairs at 6.52 Å and in none at 6.57 Å. The spins form alternating (100) layers, 5.7 Å apart.", "This is the lowest state found from 17 collinear starts. The list's distances and energies, per Mn, are from rougher runs with fewer k-points, on the structure relaxed from parallel spins. With the two compared states relaxed and with the full k-points, this state lies 4.3 meV per Mn below parallel spins. The list leaves out further states, from +58 up."]}}